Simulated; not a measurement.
{"formula": "SiOF2", "space_group": "P2_1", "property": "refractive index and optical absorption", "method": {"name": "r²SCAN+rVV10 by independent particles, moved to HSE06's gap, without excitons, local fields, phonons or spin–orbit coupling", "program": "dft", "known_error": "In our tests on 54 crystals with direct gaps over 1.2 eV, it missed the refractive index measured below the gap by 3% on average, while Abbe numbers were about a quarter too high, and absorption near the edge was often only half the measured."}, "notes": ["Local fields would lower the index and the absorption most for light polarised perpendicular to its chains.", "The onsets share the error of HSE06's gap. In our tests on 19 crystals other than halides to which it gave over 6 eV, HSE06 missed the measured gap, mostly an edge of absorption, by 0.65 eV on average, and was usually too narrow.", "The remaining notes are on the crystal's structure and ground state.", "The gap of a halide in r²SCAN+rVV10 is typically 25 to 35% too narrow, by our tests."], "structure": {"cell": {"a": 4.903, "b": 8.21, "c": 5.259, "beta": 90.58}, "sites": [["Si", "2a", 0.0199, 0, 0.3174], ["Si", "2a", 0.3159, 0.7466, -0.0069], ["O", "2a", 0.1479, 0.8335, 0.2146], ["O", "2a", 0.1728, 0.5828, 0.8951], ["F", "2a", 0.1541, 0.4654, 0.4404], ["F", "2a", 0.2551, 0.1208, 0.3946], ["F", "2a", 0.3916, 0.2054, 0.9015], ["F", "2a", 0.3491, 0.8681, 0.7645]], "relaxed_in": "r²SCAN+rVV10", "starting_structure": "a calculated one from the Open Quantum Materials Database"}, "values": {"refractive_index_at_long_wavelengths": 1.4, "electronic_permittivity": 1.96, "refractive_index_at_589_nm": 1.4, "birefringence_at_long_wavelengths": 0.009, "birefringence_at_589_nm": 0.009, "abbe_number": 110, "onset_of_direct_absorption_at_1_per_μm_eV": 9.7, "onset_above_band_gap_eV": 0.84, "onset_of_direct_absorption_at_10_per_μm_eV": 10.49, "direct_absorption_at_589_nm_per_μm": 0, "efficiency_of_an_ideal_solar_cell_0.5_μm_thick_by_direct_absorption_percent": 0.0}, "ground_state": {"method": "r²SCAN+rVV10", "program": "dft", "energy_above_hull_meV_per_atom": 20, "magnetic_order": "none"}, "notes_on_the_results": {"notes": ["Every transition is moved up by 1.35 eV, which makes the least direct gap 8.97 eV, as in HSE06. The band gap in HSE06 is 8.86 eV, and without phonons nothing is absorbed between the two.", "The transition across r²SCAN+rVV10's least direct gap, at Γ, is weak: its Kane energy 2|p|²/m is 0.06 eV, as a mean over polarisations. That is summed over the 3 transitions within about 0.03 eV of the lowest. The first transition at that point whose mean Kane energy is 1 eV or more lies 1.37 eV higher.", "Direct absorption that is under 1 per μm, but can still matter in a thick piece, begins at the least direct gap of 8.97 eV.", "Some polarisation reaches 1 per μm at 9.57 eV, and at 9.84 eV all of them do, a spread of 0.27 eV. The first polarisation lies along b and the last at 11° from c, 90° apart.", "Up to 16 eV, the mean ε₂, smoothed by 0.1 eV, has a peak of 2.3 at 13.5 eV.", "The remaining notes are on the crystal's structure and ground state.", "The crystal lies 20 meV per atom above another structure of this formula, one from our own calculations in space group P2_12_12_1."]}, "run_times": {"this_property": ["HSE06 single point with band energies (16 atoms, 24 k-points, bands at 5 k-points): 33 s on 16 vCPUs (Intel Xeon).", "r²SCAN+rVV10 single point with independent-particle optics (16 atoms, 72 k-points, 105 bands, k·p interpolation between the k-points): 73 s on 4 vCPUs (Intel Xeon).", "r²SCAN+rVV10 single point with independent-particle optics (16 atoms, 72 k-points, 1 k-point for the optics, 38 empty bands): 40 s on 4 vCPUs (Intel Xeon).", "Together these used 16 vCPU-minutes."]}}